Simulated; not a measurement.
{"formula": "PdRh2S4", "space_group": "Fd-3m", "property": "Bader charges", "method": {"name": "r²SCAN, with Bader's analysis of the density", "program": "our DFT code", "known_error": "In our tests on over 100 crystals, our DFT code's and VASP's mean charges of an element differed by 0.01 e in the median, and by about 0.3 e at most, in perchlorates, where our DFT code's match a calculation with all the electrons."}, "notes": ["A Bader charge is not an oxidation state: in a salt it's usually smaller, and in an alloy it also counts how the atoms share the space.", "Our own script averages the atoms' charges, and gives any maximum of the density on a bond between two like atoms of a non-metal or metalloid to those atoms.", "Electrons between the atoms, as in an electride, count as an atom's unless the density has a maximum there."], "structure": {"origin_choice": 2, "cell": {"a": 9.906}, "sites": [["Pd", "8a", 0.125, 0.125, 0.125], ["Rh", "16d", 0.5, 0.5, 0.5], ["S", "32e", 0.2614, 0.2614, 0.2614]], "relaxed_in": "r²SCAN", "starting_structure": "a calculated one, made by putting other elements into a structure from the Materials Project or the Crystallography Open Database and relaxing it with the learned potential PET-OMat"}, "values": {"mean_charges_e": {"Pd": 0.33, "Rh": 0.59, "S": -0.38}, "mean_basin_volumes_Å3": {"Pd": 19.8, "Rh": 13.8, "S": 18.5}}, "ground_state": {"method": "r²SCAN", "program": "our DFT code", "energy_above_hull_meV_per_atom": 46, "magnetic_order": "none"}, "run_times": {"this_property": ["Our DFT code, r²SCAN single point with Bader charges (14 atoms, 7×7×7 k-mesh): 24 s on 4 vCPUs (AMD EPYC)."]}}